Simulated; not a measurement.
{"formula": "CH4Co2O7P2", "space_group": "C2/c", "property": "refractive index and optical absorption", "method": {"name": "r²SCAN+rVV10 by independent particles, moved to HSE06's gap, without excitons, local fields, phonons or spin–orbit coupling", "program": "dft", "known_error": "We have no test on magnets, and in our tests on 54 other crystals with direct gaps over 1.2 eV, it missed the refractive index measured below the gap by 3% on average."}, "notes": ["The onsets share the error of HSE06's gap. In our tests on 44 magnetic insulators of 3d metals, HSE06 missed the measured gap, mostly an edge of absorption, by 0.7 eV on average, and was usually too wide.", "The remaining notes are on the crystal's structure and ground state.", "Without a U, the gap in r²SCAN+rVV10 of a compound with moments on an open d shell can be several times too narrow.", "r²SCAN+rVV10 can choose the wrong magnetic order, or give one to a crystal that really has none."], "caution": "Some of these results are doubtful; see the notes after them.", "structure": {"cell": {"a": 18.742, "b": 8.201, "c": 8.863, "beta": 106.86}, "sites": [["Co", "4c", 0.25, 0.25, 0], ["Co", "4e", 0, 0.5263, 0.25], ["Co", "8f", 0.1844, 0.3876, 0.4339], ["H", "8f", 0.0672, 0.3031, 0.5415], ["H", "8f", 0.0616, 0.0739, 0.1771], ["H", "8f", 0.0926, 0.0402, 0.0089], ["H", "8f", 0.1438, 0.2309, 0.6489], ["C", "8f", 0.1037, 0.1081, 0.1194], ["P", "8f", 0.0931, 0.3222, 0.0749], ["P", "8f", 0.1946, 0.0438, 0.243], ["O", "8f", 0.0199, 0.3439, 0.9429], ["O", "8f", 0.0883, 0.4085, 0.2278], ["O", "8f", 0.1177, 0.272, 0.5414], ["O", "8f", 0.1592, 0.3825, 0.0235], ["O", "8f", 0.1843, 0.1248, 0.8065], ["O", "8f", 0.2217, 0.1708, 0.3731], ["O", "8f", 0.2467, 0.0427, 0.1377]], "relaxed_in": "r²SCAN+rVV10", "starting_structure": "a measured one from the Crystallography Open Database"}, "values": {"refractive_index_at_long_wavelengths": 1.64, "electronic_permittivity": 2.69, "refractive_index_at_589_nm": 1.65, "refractive_index_at_589_nm_by_polarisation": {"at 8° from c": 1.65, "along b": 1.65, "nearly perpendicular to the bc plane": 1.66}, "birefringence_at_long_wavelengths": 0.009, "birefringence_at_589_nm": 0.011, "abbe_number": 64, "onset_of_direct_absorption_at_1_per_μm_eV": 4.53, "onset_above_band_gap_eV": 0.09, "onset_of_direct_absorption_at_10_per_μm_eV": 7.61, "direct_absorption_at_589_nm_per_μm": 0, "efficiency_of_an_ideal_solar_cell_0.5_μm_thick_by_direct_absorption_percent": 0.0}, "ground_state": {"method": "r²SCAN+rVV10", "program": "dft", "energy_above_hull_meV_per_atom": 37, "magnetic_order": "antiferromagnetic"}, "notes_on_the_results": {"notes": ["Every transition is moved up by 2.89 eV, which makes the least direct gap 4.45 eV, as in HSE06. That is also its band gap.", "The transition across r²SCAN+rVV10's least direct gap is forbidden or nearly so: its Kane energy 2|p|²/m is under 0.01 eV. No transition at that point up to 3.0 eV higher has a mean Kane energy of 1 eV.", "Some polarisation reaches 1 per μm at 4.51 eV, and at 5.18 eV all of them do, a spread of 0.67 eV. The first polarisation lies perpendicular to the bc plane and the last along c, 88° apart. In between, the strongest absorption falls back to 1.7 per μm, at 4.60 eV.", "Up to 11 eV, the mean ε₂, smoothed by 0.1 eV, has peaks of 0.26 at 5.0 eV, 0.25 at 6.0 eV, 0.64 at 8.0 eV and 1.8 at 10.1 eV.", "The shift exceeds the gap that it corrects, so the strength of the absorption near the edge is uncertain. Where that absorption is strong, the index is uncertain too, even at long wavelengths. In a magnet one shift for all transitions is crude, and those within an ion's own shell, which colour many such crystals, are missing."]}, "run_times": {"this_property": ["HSE06 single point with band energies (128 atoms, 4 k-points, bands at 3 k-points, spin-polarised): 3.6 min on 32 vCPUs (AMD EPYC).", "r²SCAN+rVV10 single point with independent-particle optics (128 atoms, 32 k-points, 16-point k-mesh for the optics, 768 bands, k·p interpolation between the k-points, spin-polarised): 8.1 min on 16 vCPUs (AMD EPYC).", "r²SCAN+rVV10 single point with independent-particle optics (128 atoms, 32 k-points, 1 k-point for the optics, 245 empty bands, spin-polarised): 19 min on 16 vCPUs (AMD EPYC).", "Together these used 9.1 vCPU-hours."]}}